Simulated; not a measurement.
{"formula": "Zn4SeS3", "space_group": "P-43m", "property": "a dopant's or impurity's charge states, levels and formation energy", "of": {"defect": "As on Se's site"}, "series": ["Guests on Se's site in Zn4SeS3 (P-43m)", "As on Se's site in different crystals"], "results": {"r²SCAN": {"method": {"name": "r²SCAN supercell at one k-point, searched from several starting structures in PBEsol, with more supplied afterwards, corrected for its size, and set against HSE06's band edges, with the energies of the states that are stable or nearly so from a larger supercell of 96 atoms", "program": "VASP 6.6.1 for the supercells and the alignment of the band edges, and our DFT code for the host's permittivities, gap in HSE06 and competing phases, with our own scripts for the search, the relaxations and the size correction", "known_error": "As it's run here, 23 levels of single acceptors were 0.20 eV from measured ones on average, or 48% of their mean depth, and mostly too deep. It gave no value for 1 more, which may be the harder ones. The tests of the method as it's run here weren't blind: the calculation, and our rules for which values count, were refined after results on those cases had been seen, though nothing was fitted to them. With earlier builds and no larger supercell, a blind test missed our pass mark on 15 acceptors, whose depths were 0.20 eV from measured ones on average (75% of the mean depth), and mostly too large. Localised holes have come out as much as 0.8 eV too deep, which for Zn in Ga₂O₃ was 108% of the measured depth. Formation energies were checked only for 8 interstitial 3d metals in Si, and were 0.43 eV (16%) from measured ones on average, and mostly too low.", "formation_energies": "They are VASP's, all raised by 0.01 eV, which is our DFT code's difference from it on single points at a charge of −1, each with its own elements. That is because VASP's PAW files here are lighter."}, "values": {"host_band_gap_in_HSE06_eV": 3.03, "stable_charges": [1, 0, -1], "transition_levels": [{"charges": "+1/0", "above_valence_band_eV": null, "below_conduction_band_eV": null}, {"charges": "0/-1", "rests_on": "the carrier's orbital in the distorted cell without it, which avoids self-interaction", "above_valence_band_eV": 1.04, "below_conduction_band_eV": 1.99, "kind": "hole localised at the defect"}], "formation_energy_with_fermi_level_at_valence_band_top_eV": {"+3": 1.36, "+2": 0.99, "+1": 0.82, "0": 1.14, "-1": 2.19}, "formation_energy_with_fermi_level_in_mid_gap_eV": 0.67, "growth_for_these_energies": {"favours_the_defect": "most", "chemical_potentials_from_elements_at_0_K_eV": {"As": -0.22, "Se": -1.48}, "in_equilibrium_with": ["the phases into which the crystal would decompose, in its place", "solid Zn₃As₂ from the Materials Project", "solid ZnAs₂ from the Materials Project", "solid ZnSe from the Materials Project"]}, "unpaired_electrons": {"+1": null, "0": 1, "-1": 0}}, "bader_charges": {"method": "Bader's partition of r²SCAN's density in our DFT code, on VASP's structures and spins, in units of e. They are usually much smaller than formal charges.", "by_the_cell's_charge": {"+1": {"guest": -0.42, "atom_that_it_replaces": -0.84, "nearest_neighbours": [{"element": "Zn", "count": 4, "mean_charge": 0.88, "in_the_perfect_crystal": 0.93}]}, "−1": {"guest": -0.85, "atom_that_it_replaces": -0.84, "nearest_neighbours": [{"element": "Zn", "count": 4, "mean_charge": 0.82, "in_the_perfect_crystal": 0.93}]}}}, "second_code": {"method": "Our DFT code repeated the stable states in r²SCAN as single points on VASP's structures and spins, with its own PAW files and its own energies of the elements. It then searched each for a lower electronic state, with the spin free and the atoms held. The structures, the band edges, any change in a larger supercell and any hydrogen-like estimate are taken from the first calculation, so those aren't checked. For a localised carrier only the closed shell at its structure was repeated, since its energy is taken from that.", "levels_above_valence_band": {"(0/−1)": {"VASP_eV": 1.04, "dft_eV": 1.03, "difference_as_percent_of_the_gap": -0.4}}, "formation_energy_from_the_elements_in_mid_gap": {"VASP_eV": 1.92, "dft_eV": 1.93, "difference_as_percent": 0.3}, "search_by_charge": {"+1": "It found no state more than 0.05 eV lower.", "−1": "It found no state more than 0.05 eV lower."}}}, "HSE06": {"method": {"name": "HSE06 supercell at one k-point, with the atoms relaxed from where r²SCAN left them after a search in PBEsol, and from the structures that were supplied afterwards, and corrected for its size, with r²SCAN's changes of energy in a larger supercell of 96 atoms", "program": "Our DFT code, after the semilocal runs in VASP 6.6.1, with our own scripts for the search, the relaxations and the size correction", "known_error": "As it's run here, 22 levels of single acceptors were 0.12 eV from measured ones on average, or 29% of their mean depth. It gave no value for 2 more, which may be the harder ones. The tests of the method as it's run here weren't blind: the calculation, and our rules for which values count, were refined after results on those cases had been seen, though nothing was fitted to them. It usually binds a localised hole less deeply than the study in r²SCAN does."}, "values": {"host_band_gap_eV": 3.03, "stable_charges": [1, 0, -1], "transition_levels": [{"charges": "+1/0", "above_valence_band_eV": 0.4, "below_conduction_band_eV": 2.64}, {"charges": "0/-1", "above_valence_band_eV": 0.93, "below_conduction_band_eV": 2.1}], "capture_of_a_carrier": {"charge_before": 0, "captures": "electron", "zero_phonon_line_eV": 2.1, "relaxation_energy_eV": 0.48, "mean_phonon_energy_meV": 28, "huang_rhys_factor": 17.1, "classical_barrier_to_nonradiative_capture_eV": 1.36, "emission_peak_if_radiative_eV": 1.62, "emission_width_at_300_K_eV": 0.39}}}, "DD-RSH-CAM": {"method": {"name": "DD-RSH-CAM supercell at one k-point, with the atoms relaxed from where r²SCAN left them after a search in PBEsol, and from the structures that were supplied afterwards, and corrected for its size, with r²SCAN's changes of energy in a larger supercell of 96 atoms", "program": "Our DFT code, after the semilocal runs in VASP 6.6.1, with our own scripts for the search, the relaxations and the size correction", "known_error": "As it's run here, 20 levels of single acceptors were 0.53 eV from measured ones on average, or 122% of their mean depth, and mostly too deep. We count that as a miss. It gave no value for 4 more, which may be the harder ones. The tests of the method as it's run here weren't blind: the calculation, and our rules for which values count, were refined after results on those cases had been seen, though nothing was fitted to them. Localised holes have come out over 1 eV too deep, which for Li in MgO is over 150% of the measured depth."}, "values": {"host_band_gap_eV": 3.71, "stable_charges": [3, 2, 1, 0, -1], "transition_levels": [{"charges": "+3/+2", "above_valence_band_eV": 0.22, "below_conduction_band_eV": 3.49}, {"charges": "+2/+1", "above_valence_band_eV": 0.33, "below_conduction_band_eV": 3.37}, {"charges": "+1/0", "above_valence_band_eV": 0.73, "below_conduction_band_eV": 2.97}, {"charges": "0/-1", "above_valence_band_eV": 1.35, "below_conduction_band_eV": 2.36}]}}}, "formation_energy_from_the_elements_in_mid_gap": {"about": "The guest comes from its element at 0 K, and any atom that it replaces returns to its own, so no compound limits their chemical potentials. The Fermi level is in the middle of HSE06's gap, and each method has its own lowest charge there. The elements have r²SCAN's structures and magnetic orders in each method, but for weak moments and moves worth under 0.05 eV, and any change that r²SCAN found in a larger supercell is added in each, unless the notes on HSE06 say otherwise. Unless it's noted otherwise, the r²SCAN and rev-vdW-DF2 values are VASP's, shifted by our DFT code's difference from it on single points in r²SCAN. The HSE06 value comes from the same code and supercells as its levels, with no dispersion forces. The rev-vdW-DF2 value comes from single points in VASP on r²SCAN's structures and spins, at each charge within 0.5 eV of the lowest in r²SCAN. HSE06's and rev-vdW-DF2's formation energies haven't been checked against measurements.", "r²SCAN": {"program": "VASP, shifted towards our DFT code", "charge": -1, "energy_eV": 1.93}, "HSE06": {"program": "our DFT code", "charge": -1, "energy_eV": 2.07, "by_charge_with_fermi_level_at_valence_band_top_eV": {"+1": 2.26, "0": 2.65, "−1": 3.58}}, "rev-vdW-DF2": {"program": "VASP, shifted towards our DFT code", "charge": -1, "energy_eV": 1.77}, "agreement": {"on_the_sign": "they agree", "spread_eV": 0.3, "spread_as_percent_of_the_mean_size": 16}}, "explaining_quantities": {"about": "These are for the first supercell, and the charges that came out stable, except those whose energy is only an estimate. Each functional relaxes from the last one's structure, and stops once it's predicted to gain under 8 meV more (16 in r²SCAN, after its first step), so distances may be a few hundredths of an Å off its own minimum, or still the last one's. One k-point can split bonds that should be equal, by as much as 6% for a soft centre in a narrow gap, and so a splitting of that size doesn't show a real distortion. A guest's move off its site may be false too. Orbitals are Kohn–Sham ones at the supercell's one k-point, which misses the band edges, and count from that functional's own valence-band top with no correction for the cell's charge, so they aren't transition levels. The nearest atoms needn't all be bonded.", "host_band_edges_on_r²SCAN's_structure_with_the_mean_potentials_aligned": {"r²SCAN": {"valence_band_top_eV": 0.0, "conduction_band_bottom_eV": 2.4}, "HSE06": {"valence_band_top_eV": -0.42, "conduction_band_bottom_eV": 2.62}}, "host_static_permittivity_in_r²SCAN_principal_values": [8.8, 8.8, 8.8], "r²SCAN": {"moments_and_shares": "within VASP's atomic spheres", "nearest_atoms_of_the_replaced_atom_Å": {"Zn": [2.42, 2.42, 2.42, 2.42]}, "by_charge": {"+1": {"is_settled": false, "no_atom_moved_in_this_functional": true, "nearest_atoms_Å": {"Zn": [2.42, 2.45, 2.53, 2.54]}, "guest_off_its_site_Å": 0.03, "largest_move_of_a_host_atom_Å": 0.11, "the_cell's_moment_μB": 2, "moment_on_the_guest_μB": 0.53, "highest_filled_orbital": {"eV": -0.32, "percent_on_the_guest": 22}, "lowest_empty_orbital": {"eV": 0.15, "percent_on_the_guest": 35}}, "0": {"nearest_atoms_Å": {"Zn": [2.38, 2.38, 2.45, 2.45]}, "guest_off_its_site_Å": 0.05, "largest_move_of_a_host_atom_Å": 0.12, "percent_of_the_trapped_carrier_on_the_guest": 38}, "-1": {"no_atom_moved_in_this_functional": true, "nearest_atoms_Å": {"Zn": [2.34, 2.34, 2.34, 2.34]}, "guest_off_its_site_Å": 0.0, "largest_move_of_a_host_atom_Å": 0.08, "the_cell's_moment_μB": 0, "highest_filled_orbital": {"eV": 0.29, "percent_on_the_guest": 31}, "lowest_empty_orbital": {"eV": 3.81, "percent_on_the_guest": 0}}}}, "HSE06": {"moments_and_shares": "Hirshfeld's and Voronoi's, in our DFT code", "nearest_atoms_of_the_replaced_atom_Å": {"Zn": [2.42, 2.42, 2.42, 2.42]}, "by_charge": {"+1": {"nearest_atoms_Å": {"S": [2.37], "Zn": [2.39, 2.41, 2.41]}, "guest_off_its_site_Å": 0.7, "largest_move_of_a_host_atom_Å": 0.88, "the_cell's_moment_μB": 0, "highest_filled_orbital": {"eV": 0.16, "percent_on_the_guest": 35}, "lowest_empty_orbital": {"eV": 3.07, "percent_on_the_guest": 27}}, "0": {"nearest_atoms_Å": {"Zn": [2.39, 2.39, 2.47, 2.48]}, "guest_off_its_site_Å": 0.06, "largest_move_of_a_host_atom_Å": 0.13, "the_cell's_moment_μB": 1, "moment_on_the_guest_μB": 0.49, "highest_filled_orbital": {"eV": 0.04, "percent_on_the_guest": 34}, "lowest_empty_orbital": {"eV": 1.14, "percent_on_the_guest": 43}}, "-1": {"no_atom_moved_in_this_functional": true, "nearest_atoms_Å": {"Zn": [2.34, 2.34, 2.34, 2.34]}, "guest_off_its_site_Å": 0.0, "largest_move_of_a_host_atom_Å": 0.08, "the_cell's_moment_μB": 0, "highest_filled_orbital": {"eV": 0.36, "percent_on_the_guest": 36}, "lowest_empty_orbital": {"eV": 4.48, "percent_on_the_guest": 0}}}}, "DD-RSH-CAM": {"moments_and_shares": "Hirshfeld's and Voronoi's, in our DFT code", "nearest_atoms_of_the_replaced_atom_Å": {"Zn": [2.42, 2.42, 2.42, 2.42]}, "by_charge": {"+3": {"nearest_atoms_Å": {"S": [2.28, 2.3], "Zn": [2.54, 2.55]}, "guest_off_its_site_Å": 1.42, "largest_move_of_a_host_atom_Å": 0.64, "the_cell's_moment_μB": 0, "highest_filled_orbital": {"eV": 0.23, "percent_on_the_guest": 38}, "lowest_empty_orbital": {"eV": 3.37, "percent_on_the_guest": 31}}, "+2": {"nearest_atoms_Å": {"S": [2.27], "Zn": [2.41, 2.55, 2.67]}, "guest_off_its_site_Å": 0.89, "largest_move_of_a_host_atom_Å": 0.76, "the_cell's_moment_μB": 1, "moment_on_the_guest_μB": 0.53, "highest_filled_orbital": {"eV": -0.03, "percent_on_the_guest": 35}, "lowest_empty_orbital": {"eV": 1.68, "percent_on_the_guest": 46}}, "+1": {"nearest_atoms_Å": {"S": [2.36], "Zn": [2.41, 2.42, 2.42]}, "guest_off_its_site_Å": 0.71, "largest_move_of_a_host_atom_Å": 0.88, "the_cell's_moment_μB": 0, "highest_filled_orbital": {"eV": 0.31, "percent_on_the_guest": 38}, "lowest_empty_orbital": {"eV": 3.66, "percent_on_the_guest": 26}}, "0": {"nearest_atoms_Å": {"Zn": [2.43, 2.43, 2.46, 2.47]}, "guest_off_its_site_Å": 0.03, "largest_move_of_a_host_atom_Å": 0.14, "the_cell's_moment_μB": 1, "moment_on_the_guest_μB": 0.53, "highest_filled_orbital": {"eV": 0.17, "percent_on_the_guest": 38}, "lowest_empty_orbital": {"eV": 1.82, "percent_on_the_guest": 46}}, "-1": {"nearest_atoms_Å": {"Zn": [2.35, 2.35, 2.35, 2.35]}, "guest_off_its_site_Å": 0.01, "largest_move_of_a_host_atom_Å": 0.08, "the_cell's_moment_μB": 0, "highest_filled_orbital": {"eV": 0.51, "percent_on_the_guest": 39}, "lowest_empty_orbital": {"eV": 5.14, "percent_on_the_guest": 0}}}}}, "structure": {"host": {"relaxed_in": "r²SCAN", "relaxed_by": "our DFT code", "cell": {"a": 5.459}, "sites": [["Zn", "4e", 0.2564, 0.2564, 0.2564], ["Se", "1a", 0, 0, 0], ["S", "3c", 0, 0.5, 0.5]], "starting_structure": "an ordered model of a disordered alloy, made by putting other elements into a structure from the Materials Project or the Crystallography Open Database and relaxing it with the learned potential PET-OMat"}, "defect_in_r²SCAN": {"supercell_vectors_Å": [[-5.459, -5.459, 5.459], [-5.459, 5.459, 5.459], [-5.459, 0.0, -10.918]], "the_16_nearest_atoms_from_the_guest_by_charge_Å": {"+1, not settled": [["Zn", 1.48, -1.31, -1.39], ["Zn", -1.49, -1.32, 1.43], ["Zn", -1.51, 1.47, -1.41], ["Zn", 1.49, 1.47, 1.45], ["S", 0.0, -2.66, -2.68], ["S", 0.0, -2.65, 2.69], ["S", -0.01, 2.72, -2.69], ["S", -2.75, -2.69, 0.01], ["S", 2.75, -2.7, 0.0], ["S", 0.0, 2.73, 2.71], ["S", -2.75, 0.01, -2.72], ["S", 2.74, 0.01, 2.73], ["S", 2.74, 2.76, -0.02], ["S", -2.76, 2.77, 0.03], ["S", 2.77, 0.04, -2.76], ["S", -2.78, 0.04, 2.77]], "0": [["Zn", 1.36, 1.33, 1.43], ["Zn", 1.37, -1.33, -1.42], ["Zn", -1.53, 1.31, -1.39], ["Zn", -1.52, -1.32, 1.4], ["S", -0.06, 2.67, -2.68], ["S", -0.05, -2.68, 2.68], ["S", 2.68, 2.71, 0.01], ["S", 2.69, -2.72, -0.02], ["S", -0.04, -2.73, -2.73], ["S", -0.03, 2.72, 2.74], ["S", -2.78, 2.71, 0.01], ["S", 2.73, -0.01, 2.76], ["S", 2.73, 0.0, -2.76], ["S", -2.78, -2.72, 0.0], ["S", -2.82, -0.03, -2.76], ["S", -2.82, 0.01, 2.76]], "-1": [["Zn", 1.35, -1.35, -1.35], ["Zn", -1.35, 1.36, -1.35], ["Zn", 1.35, 1.36, 1.35], ["Zn", -1.35, -1.35, 1.35], ["S", 2.74, -0.01, -2.73], ["S", -2.74, 0.0, 2.73], ["S", -2.74, 0.01, -2.74], ["S", -2.74, 2.74, -0.01], ["S", 2.74, 0.01, 2.74], ["S", 2.74, 2.74, 0.01], ["S", 0.01, 2.74, 2.74], ["S", -0.01, 2.75, -2.74], ["S", 0.01, -2.75, -2.74], ["S", 2.74, -2.75, -0.01], ["S", -2.74, -2.75, 0.01], ["S", -0.01, -2.75, 2.74]]}}}, "notes": {"on all the methods": ["Charges from +5 to −1 were calculated, in a supercell of 48 atoms whose images lie 9.5 Å apart. There, at one mean-value k-point, away from Γ, VASP relaxed 100 defect structures with PBEsol, and then, with r²SCAN, the best at each charge that the defect held. A relaxation stops, often at its first step in the second functional, once it is predicted to gain under 4 meV more in the first or 8 meV in the second (16 after its first step), and that gain is counted. One that runs out of steps may have up to 50 meV left. The size correction (after Kumagai and Oba) uses a static permittivity of 8.8. Of the structures in PBEsol, 52 began from random distortions, at charges of +3, +2, +1, 0 and −1. Where PBEsol left other forms near the best there, the lowest few were relaxed in r²SCAN too. Last, 14 in PBEsol began from the best structure of a nearby charge. That stage found no clearly lower state that is counted. After all that, one more structure was supplied, since other runs of ours suggested a lower state or a further stable charge. At +1 there was one from an earlier pass of this study, which only a hybrid had reached. That one was relaxed in r²SCAN in the first supercell and, if it was sound there, in the larger one, which decides. At +1 it gave no clearly lower state that is counted in r²SCAN.", "Only the nearest neighbours are listed, so longer bonds may be left out.", "Every value leaves out spin–orbit coupling, which in r²SCAN narrows the host's gap by 0.05 eV (2%).", "The host was relaxed with its symmetry kept. On a coarser k-mesh that both codes took, VASP's gap with the supercell's PAW files differs from our DFT code's in HSE06 by −0.020 eV (−0.7%), and in DD-RSH-CAM by −0.018 eV (−0.5%).", "DD-RSH-CAM's share of exact exchange comes from the electronic permittivity in r²SCAN, and wasn't made self-consistent. Fitted to the screening in the random-phase approximation on r²SCAN's bands, its inverse range is 1.28 Å⁻¹.", "The search can still miss a lower structure. In 91 settled defects of a random sample, twelve further random starting structures at each charge that they held lowered the least energy at some Fermi level by over 0.1 eV in 11, in r²SCAN's first supercell. The median of those falls was 0.4 eV (17% of the gap), and the largest 1.9 eV. Counting unstable charges too, 27 of 424 states fell by over 0.1 eV. This record's values include no such further random structures.", "To scale any error here, 0.1 eV is 3.3% of this crystal's gap in HSE06. The tests and other runs of ours that the methods' notes cite mostly used earlier builds of the programs."], "on r²SCAN": ["Aligned by the mean electrostatic potential, HSE06's valence-band top lies 0.42 eV below r²SCAN's, and its conduction-band bottom 0.22 eV above r²SCAN's, whose gap is 2.40 eV with the supercell's settings. Unless it is said below, a deep level stays put while those edges move, so its depth changes by that edge's shift.", "With r²SCAN, VASP also relaxed the states that are stable or nearly so in a larger supercell, of 96 atoms whose images lie 13.4 Å apart, and corrected them likewise. That changed their energies by +0.33 eV at +3, +0.01 eV at +2, −0.15 eV at +1, −0.02 eV at 0, −0.06 eV at 0 with the hole trapped and 0.00 eV at −1. The results include those changes, while the structures and the relaxation that follows a capture are the first cell's. Any other charge takes the change of the nearest one that was repeated without a trapped carrier. Counting from the valence-band top, the first cell alone gave (+1/0) unsettled at 0.23 eV; (0/−1) at 0.98 eV.", "The level (+1/0) isn't settled, since if the localised hole comes out too deep, it comes out too near the valence band. The crossing (+1/−1) doesn't depend on that, and lies 0.68 eV above the valence-band top. At the level (0/−1) the hole is localised on a single As (one with 4 Zn neighbours). Its energy is taken from the orbital that it empties, in the distorted cell with that orbital filled, since r²SCAN would spread it out, and moves with the valence-band top from r²SCAN to HSE06.", "At a charge of −1, it has 4 Zn at 2.34 Å, where Se had 4 Zn at 2.42 Å. At a charge of +1, with two unpaired electrons and 42% of the atoms' spin on one As, it has 4 Zn at 2.42 to 2.54 Å, where Se had 4 Zn at 2.42 Å. At a charge of 0 the defect has the localised hole. 38% of its orbital is on one As, with 20% in all on two Zn nearby. The As's 4 bonds to Zn, of 2.34 Å, lengthen by between 0.03 and 0.11 Å.", "At a charge of +3 it or the atoms near it can rearrange, but the best such structure that was found misses being stable by 0.54 eV where it comes nearest: it has 2 S at 2.32 to 2.34 Å and 2 Zn at 2.51 Å, where Se had 4 Zn at 2.42 Å (of which 2 Zn are now 3.02 to 4.15 Å away), and lies 1.4 Å off the site.", "These energies put the crystal 8 meV per atom above its competing phases of other formulas, which is within the functional's error, so it is taken as level with them, which narrows the chemical potentials' range or fixes them.", "The following capture's numbers are only for information, and aren't settled, since the carrier is loosely trapped, and in an earlier test in GaN such a one's emission came out 0.8 eV too low, or 23% of its gap. At a charge of 0 the defect can capture an electron from the conduction-band bottom, which frees 1.99 eV. The atoms then move, by 2.6 amu^½ Å in mass-weighted distance, and give 0.40 eV to phonons, so the emission peaks at 1.59 eV. Of that relaxation, 0.12 eV is the correction for the cell's size, mostly for the ions' polarisation beyond it. The motion and its forces are only those within the cell. By the forces that set off that motion, the phonons' mean energy is 28 meV, and so the Huang–Rhys factor is 14. That makes the band 0.25 eV wide at half its height in the cold, and 0.35 eV at 300 K. The two states' parabolas cross 1.6 eV up, which is the classical barrier to capture without light. Any error in HSE06's gap passes into these energies.", "The spin isn't settled, since in the first supercell, with no unpaired electrons the charge of +1 lies only about 0.10 eV higher than with two.", "These numbers aren't settled, and are only for information. Counted from the valence-band top, the runs put the level (+1/0) at 0.32 eV.", "With the Fermi level at the valence-band top, the formation energy is 2.42 eV at a charge of +5 and 1.82 eV at +4. By these runs those charges are never stable, and in a larger cell the defect may not keep them.", "With the Fermi level less than 0.85 eV below the conduction-band bottom its energy is below zero, so it would form until it had pushed the Fermi level back.", "In GaN, two holes that spread as far over their neighbours as this one still came out about 0.2 eV too deep, or 6% of its gap, in the larger supercell. HSE06 often makes so wide a gap too narrow, by a few tenths of an eV or, in the widest, by over 2 eV, so levels may lie further from one edge or both than is given, and one just inside the true gap may be missed. The edges' error also passes into the formation energies of charged states, and of those with a shallow or localised carrier.", "The chemical potentials rest on energies at 0 K in r²SCAN, by our DFT code, of the elements, the host and any competing phases, each relaxed within its symmetry and searched for lower magnetic states in small cells. Those phases were picked from lists of known and predicted crystals by earlier calculations and learned potentials' estimates, so one may have been missed. Unmeasured cells that seem to be only the host with a little of the guest weren't counted."], "on HSE06": ["Our DFT code then relaxed the perfect cell and eleven of the defect's structures in HSE06, on the same lattice. The perfect cell's atoms hardly moved. The valence-band top and the gap of 3.03 eV are HSE06's by our DFT code for the crystal's own cell, whose atoms were relaxed likewise, but on a k-mesh and with its symmetry kept. That hardly changed the gap.", "At each structure's end our DFT code searched for a lower electronic state, with the net spin free. The atoms were held in that search, so it can miss a state that is lower only once they have moved. For the states that count it found none more than 0.03 eV lower.", "Last, this hybrid relaxed the defect straight from each supplied structure. At +1 that gave no clearly lower state that is counted.", "With r²SCAN, VASP also relaxed the states that are stable or nearly so in a larger supercell, of 96 atoms whose images lie 13.4 Å apart, and corrected them likewise. That changed their energies by +0.33 eV at +3, +0.01 eV at +2, −0.15 eV at +1, −0.06 eV at 0 and 0.00 eV at −1. HSE06 wasn't run in that cell, and its energies at those charges are given the same changes. Any other charge takes the change of the nearest one that was repeated without a trapped carrier. Where its own hole is spread and not trapped, that state takes the change of the one without it. But the hybrid's state takes −0.05 eV at +1 instead, which is r²SCAN's change for another of its structures or spins.", "As the Fermi level rises through the gap, the defect's charge goes from +1 to 0, then −1. (+1/0) lies 0.40 eV above the valence-band top and 2.64 eV below the conduction-band bottom. (0/−1) lies 0.93 eV above the valence-band top and 2.10 eV below the conduction-band bottom.", "Counting from the valence-band top, the study from r²SCAN's energies, in the same gap, has (+1/0) unsettled at 0.32 eV; (0/−1) at 1.04 eV. That study's energy at a charge of 0 isn't plain r²SCAN's, whose self-interaction tends to spread a carrier. The trapped hole's energy is taken from its orbital, as calculated in the same structure without that carrier.", "At a charge of −1, it has 4 Zn at 2.34 Å, where Se had 4 Zn at 2.42 Å. At a charge of 0, with one unpaired electron and 49% of the atoms' spin on one As, it has 4 Zn at 2.39 to 2.48 Å, where Se had 4 Zn at 2.42 Å. At a charge of +1, it has 1 S at 2.37 Å and 3 Zn at 2.40 Å, where Se had 4 Zn at 2.42 Å (of which 1 Zn is now 3.37 Å away), and lies 0.7 Å off the site, and one S atom has moved 0.9 Å towards the defect's site.", "At a charge of +3 it can rearrange, but the best such structure that was found misses being stable by 0.20 eV where it comes nearest: it has 2 S at 2.28 to 2.31 Å and 2 Zn at 2.53 Å, where Se had 4 Zn at 2.42 Å (of which 2 Zn are now 3.04 to 4.18 Å away), and lies 1.4 Å off the site.", "The defect's own relaxation in HSE06 gained 0.01 eV at +5, 0.01 eV at +4, 0.01 eV at +3, 0.02 eV at +2, 0.01 eV at +1, 0.01 eV at 0 and 0.00 eV at −1. With self-interaction taken out, the study in r²SCAN traps a hole 1.04 eV from the valence-band top, at a charge of 0. Methods can differ by half an eV or more on such a carrier, even on one structure.", "At a charge of 0 the defect can capture an electron from the conduction-band bottom, which frees 2.10 eV. The atoms then move, by 2.9 amu^½ Å in mass-weighted distance, and give 0.48 eV to phonons, so the emission peaks at 1.62 eV. Of that relaxation, 0.13 eV is the correction for the cell's size, mostly for the ions' polarisation beyond it. The motion and its forces are only those within the cell. By the forces that set off that motion, the phonons' mean energy is 28 meV, and so the Huang–Rhys factor is 17. That makes the band 0.27 eV wide at half its height in the cold, and 0.39 eV at 300 K. The two states' parabolas cross 1.4 eV up, which is the classical barrier to capture without light. Any error in HSE06's gap passes into these energies. Stiff modes rule the phonons' mean energy, so the Huang–Rhys factor is a lower bound. This hybrid's light, as it's calculated here, wasn't checked against measurement.", "HSE06 often makes so wide a gap too narrow, by a few tenths of an eV or, in the widest, by over 2 eV, so levels may lie further from one edge or both than is given, and one just inside the true gap may be missed."], "on DD-RSH-CAM": ["Our DFT code then relaxed the perfect cell and eleven of the defect's structures in DD-RSH-CAM, on the same lattice. The perfect cell's atoms hardly moved. The valence-band top and the gap of 3.71 eV are DD-RSH-CAM's by our DFT code for the crystal's own cell, whose atoms were relaxed likewise, but on a k-mesh and with its symmetry kept. That widened the gap by 0.01 eV. DD-RSH-CAM's share of exact exchange falls from 100% at short range to 18% at long range, which is the inverse of the crystal's electronic permittivity, and is half way between at 0.4 Å.", "At each structure's end our DFT code searched for a lower electronic state, with the net spin free. The atoms were held in that search, so it can miss a state that is lower only once they have moved. For the states that count it found none more than 0.03 eV lower.", "Last, this hybrid relaxed the defect straight from each supplied structure. At +1 that gave no clearly lower state that is counted.", "With r²SCAN, VASP also relaxed the states that are stable or nearly so in a larger supercell, of 96 atoms whose images lie 13.4 Å apart, and corrected them likewise. That changed their energies by +0.33 eV at +3, +0.01 eV at +2, −0.15 eV at +1, −0.06 eV at 0 and 0.00 eV at −1. DD-RSH-CAM wasn't run in that cell, and its energies at those charges are given the same changes. Any other charge takes the change of the nearest one that was repeated without a trapped carrier. Where its own hole is spread and not trapped, that state takes the change of the one without it. But the hybrid's state takes −0.05 eV at +1 instead, which is r²SCAN's change for another of its structures or spins.", "Counting from the valence-band top, the study from r²SCAN's energies, in HSE06's gap of 3.0 eV, has (+1/0) unsettled at 0.32 eV; (0/−1) at 1.04 eV. That puts (0/−1) 1.99 eV below HSE06's conduction-band bottom. That study's energy at a charge of 0 isn't plain r²SCAN's, whose self-interaction tends to spread a carrier. The trapped hole's energy is taken from its orbital, as calculated in the same structure without that carrier.", "At a charge of −1, it has 4 Zn at 2.35 Å, where Se had 4 Zn at 2.42 Å. At a charge of 0, with one unpaired electron and 52% of the atoms' spin on one As, it has 4 Zn at 2.43 to 2.47 Å, where Se had 4 Zn at 2.42 Å. At a charge of +2, with one unpaired electron and 53% of the atoms' spin on one As, it has 1 S at 2.27 Å and 3 Zn at 2.41 to 2.67 Å, where Se had 4 Zn at 2.42 Å (of which 1 Zn is now 3.55 Å away), and lies 0.9 Å off the site, and one S atom has moved 0.8 Å towards the defect's site. At a charge of +3, it has 2 S at 2.29 Å and 2 Zn at 2.54 Å, where Se had 4 Zn at 2.42 Å (of which 2 Zn are now 3.02 to 4.11 Å away), and lies 1.4 Å off the site.", "At a charge of +5 it can rearrange, but the best such structure that was found misses being stable by 0.28 eV where it comes nearest: it has 3 S at 2.26 Å, where Se had 4 Zn at 2.42 Å (of which 4 Zn are now 3.01 to 4.67 Å away), and lies 1.9 Å off the site.", "The defect's own relaxation in DD-RSH-CAM gained 0.03 eV at +5, 0.03 eV at +4, 0.04 eV at +3, 0.05 eV at +2, 0.04 eV at +1, 0.02 eV at 0 and 0.00 eV at −1. With self-interaction taken out, the study in r²SCAN traps a hole 1.04 eV from the valence-band top, at a charge of 0. Methods can differ by half an eV or more on such a carrier, even on one structure.", "Of that relaxation, 0.14 eV is the correction for the cell's size, mostly for the ions' polarisation beyond it. The motion and its forces are only those within the cell. By the forces that set off that motion, the phonons' mean energy is 27 meV, and so the Huang–Rhys factor is 20. That makes the band 0.29 eV wide at half its height in the cold, and 0.41 eV at 300 K. The two states' parabolas cross 1.5 eV up, which is the classical barrier to capture without light. Any error in DD-RSH-CAM's gap passes into these energies. Stiff modes rule the phonons' mean energy, so the Huang–Rhys factor is a lower bound. This hybrid's light, as it's calculated here, wasn't checked against measurement.", "That near the valence-band top, and at so high a charge, (+3/+2) may not lie in the gap at all, given the error of the correction for the cell's size.", "The charge +2 is stable by only 0.06 eV, which is within this method's error, so it may not be stable at all."]}, "run_times": ["HSE06 single point, with a search for lower states, in our DFT code (48 atoms): 111 s on 8 vCPUs (AMD EPYC).", "HSE06 relaxation, with a search for lower states, in our DFT code, 2 runs (48 atoms): 55 to 124 s each on 8 vCPUs (AMD EPYC).", "HSE06 band edges of the host in our DFT code (8 atoms): 5 s on 16 vCPUs (AMD EPYC).", "HSE06 relaxation of the host's own cell in our DFT code (8 atoms): 12 s on 8 vCPUs (AMD EPYC).", "HSE06 band edges of the host in our DFT code (8 atoms): 9 s on 8 vCPUs (AMD EPYC).", "HSE06 relaxation, with a search for lower states, in our DFT code, 10 runs (48 atoms): 11 to 24 s each on one H200.", "DD-RSH-CAM single point, with a search for lower states, in our DFT code (48 atoms): 128 s on 8 vCPUs (AMD EPYC).", "DD-RSH-CAM relaxation, with a search for lower states, in our DFT code, 2 runs (48 atoms): 63 to 151 s each on 8 vCPUs (AMD EPYC).", "DD-RSH-CAM band edges of the host in our DFT code (8 atoms): 8 s on 16 vCPUs (AMD EPYC).", "DD-RSH-CAM relaxation of the host's own cell in our DFT code (8 atoms): 11 s on 8 vCPUs (AMD EPYC).", "DD-RSH-CAM band edges of the host in our DFT code (8 atoms): 12 s on 8 vCPUs (AMD EPYC).", "DD-RSH-CAM relaxation, with a search for lower states, in our DFT code, 9 runs (48 atoms): 16 to 42 s each on one H200.", "DD-RSH-CAM relaxation, with a search for lower states, in our DFT code (48 atoms): 28 s on one H100.", "HSE06 single point, with a search for lower states, in our DFT code (48 atoms): 11 s on one H200.", "DD-RSH-CAM single point, with a search for lower states, in our DFT code (48 atoms): 17 s on one H200.", "HSE06 single point of a reference in our DFT code, 2 runs (2 to 3 atoms): 17 to 28 s each on 8 vCPUs (AMD EPYC).", "r²SCAN single point, with a search for lower states, in our DFT code, 4 runs (48 atoms): 24 to 51 s each on 8 vCPUs (AMD EPYC).", "r²SCAN single point of a reference in our DFT code, 2 runs (2 to 3 atoms): 3 to 5 s each on 8 vCPUs (AMD EPYC)."]}